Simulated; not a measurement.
{"film": "amorphous InGaZnO₄ (cooled at 3 K/ps)", "defect": "an oxygen vacancy", "method": "Plane-wave PAW DFT in VASP 6.6.1, with the potentials In_d, Ga_d_GW, Zn, O and H, at 450 eV, in a periodic amorphous cell of about 72 metal atoms, made self-consistent at the one k-point (¼, ¼, ¼). Each run begins with a rough one in PBEsol, which in a charged cell gives a BRMIX warning, as it starts from neutral atoms. Every run is a single point at a structure that r²SCAN relaxed in our DFT code, in a cell that a learned potential had quenched. A defect's structure is a minimum from a search about one site. It needn't be the lowest there, nor its charge the stable one. The cell has one defect for about 100 O, and a uniform background cancels any charge. Its O are matched to the perfect film's by the least movement, which also names any vacant site, and a distance from the defect is from the nearest of that site and its H. r²SCAN and LAK are meta-GGAs, and HSE06 is a screened hybrid. A hyperfine coupling, as ESR or ENDOR sees it, is between the cell's one unpaired electron and a nucleus, with the atoms at rest, scalar relativity and no spin–orbit coupling. It has an isotropic (Fermi contact) part and a dipolar one, and its principal values include both. The core's polarisation is included for O, and left out for the metals. The nuclear g-factors are 5.586 for ¹H, −0.758 for ¹⁷O, 1.231 for ¹¹⁵In, 1.344 for ⁶⁹Ga and 0.350 for ⁶⁷Zn, from PySCF's table. An atom's spin is that within its own sphere, so the atoms' spins add up to less than one, and H's small sphere holds only about 37% of a neutral H atom's. The spread is the share of the atoms over which the spin lies, by the participation ratio of their spins' sizes. The pattern's standard deviation is that in field of all the ESR lines together, resolved splittings included, from the couplings of all the cell's In, Ga and H, taken as those isotopes, over all directions, at a g of 2 and in a much greater field. It isn't one line's width, and where one nucleus gives most of it, ESR may see separate lines. In, Ga and Zn count as bonded to O within 2.65, 2.35 and 2.5 Å, and to H within 2.45, 2.2 and 2.25, and H to O within 1.3.", "film's_making": "The film is modelled by 8 cubic, periodic and stoichiometric cells of 168 atoms, with no surface and no hydrogen of their own. A learned potential cooled each from a melt, at 3 K/ps from 1,900 to 700 K, at no pressure. r²SCAN relaxed the cells to zero pressure, though a cube keeps a shear stress of about 1 GPa, and aged them: it put a vacancy (neutral, and +2) or a proton at each O, or a hydride beside each metal atom, relaxed, undid that and relaxed again, and kept any form that was over 0.04 eV lower with no O–O or metal–metal bond. A wider search can still find lower ones. A sputtered or ALD film isn't made so, and its structure may differ.", "known_errors": "Such a form is almost never the stable one, and many sites have none. Of about 2,100, 99% lay over the mean of the two neighbouring charges in HSE06, and a neutral H atom by 1.7 to 3.2 eV. In eight small radicals in r²SCAN, each element's largest principal values were on average within 3% of those of PySCF with all electrons. In another, whose spin lies in a p orbital of O, r²SCAN's isotropic part there was 50% too large, and HSE06's 4%. At a Zn with spin in its d shell, the core's term that is left out can exceed the isotropic coupling. In six defects' cells in r²SCAN, four k-points moved the largest isotropic coupling by at most 3%, though in three the gap closed, so a larger cell, which wasn't tried, might not hold the electron so. LAK's and HSE06's values are at r²SCAN's structure, and would differ at their own. No second code has repeated a film.", "lab_check": "Against the largest principal values at ten nuclei, of interstitial Zn in ZnSe, H in CaF₂, muonium in MgO and the radicals ZnH, GaO and InO, HSE06's median miss was 5%, with eight within 30%, which passes our bars of 15% and three quarters. r²SCAN's was 5%, and LAK's 6%. But the only Ga and In among them, in GaO and InO, were 46 and 68% too small in HSE06, 30 and 44% in r²SCAN, and 10 and 12% in LAK. We found no measured coupling of a vacancy, or in a film.", "series": "Hyperfine couplings: oxygen vacancies in amorphous InGaZnO₄ (cooled at 3 K/ps)", "cell": {"name": "cell 1, site 100", "atoms_with_no_defect": "In24 Ga24 Zn24 O96", "side_Å": 12.86, "film's_density_g/cm³": 5.88}, "charge": "+1", "metals_about_the_vacant_site_in_the_perfect_film": "Ga3", "about_this_form": ["A wider search in r²SCAN has since found a lower form at this site and charge."], "electrons": "one more than O²⁻, OH⁻, H⁻ and H₂ need", "spin's_spread": {"r²SCAN": 0.049, "LAK": 0.047, "HSE06": 0.043}, "atom_with_the_most_spin_in_its_sphere": {"r²SCAN": "Ga 45", "LAK": "Ga 45", "HSE06": "Ga 45"}, "nuclei,_which_are_any_H_and_the_atoms_with_the_most_spin_or_contact_density": [{"nucleus": "⁶⁹Ga of atom 45", "neighbours": "O at 1.82, 1.84 and 1.88 Å; nearest metal Ga at 2.58 Å", "from_the_defect_Å": 1.98, "in_the_perfect_film": "O at 1.89, 1.89, 1.90, 1.94 and 2.10 Å; nearest metal Ga at 2.78 Å", "moved_from_there_Å": 0.11, "spin_in_s,_p_and_d": {"r²SCAN": "0.077 0.115 0.011", "LAK": "0.083 0.120 0.010", "HSE06": "0.083 0.124 0.013"}, "isotropic_coupling_MHz": {"r²SCAN": 1451, "LAK": 1551, "HSE06": 1537}, "principal_values_MHz": {"r²SCAN": [1372, 1376, 1604], "LAK": [1466, 1470, 1718], "HSE06": [1453, 1457, 1702]}}, {"nucleus": "⁶⁹Ga of atom 46", "neighbours": "O at 1.78, 1.80 and 1.81 Å; nearest metal Ga at 2.58 Å", "from_the_defect_Å": 1.83, "in_the_perfect_film": "O at 1.80, 1.81, 1.86 and 1.89 Å; nearest metal Ga at 2.78 Å", "moved_from_there_Å": 0.38, "spin_in_s,_p_and_d": {"r²SCAN": "0.009 0.052 0.027", "LAK": "0.009 0.054 0.027", "HSE06": "0.013 0.060 0.029"}, "isotropic_coupling_MHz": {"r²SCAN": 148, "LAK": 119, "HSE06": 195}, "principal_values_MHz": {"r²SCAN": [98, 108, 239], "LAK": [64, 74, 219], "HSE06": [141, 150, 294]}}, {"nucleus": "¹⁷O of atom 138", "neighbours_(and_how_many_O_each_metal_has)": "Ga at 1.81 Å (3 O), Zn at 1.96 Å (4 O), In at 2.20 Å (5 O)", "from_the_defect_Å": 1.99, "in_the_perfect_film": "Ga at 1.80 Å (4 O), Zn at 1.96 Å (4 O), In at 2.16 Å (5 O)", "moved_from_there_Å": 1.43, "spin_in_s,_p_and_d": {"r²SCAN": "0.004 0.078 0.000", "LAK": "0.004 0.078 0.000", "HSE06": "0.004 0.075 0.000"}, "isotropic_coupling_MHz": {"r²SCAN": -29.3, "HSE06": -28.4}, "principal_values_MHz": {"r²SCAN": [-13.5, -14.2, -60.2], "LAK": [-18.0, -18.7, -62.0], "HSE06": [-12.9, -13.6, -58.5]}}, {"nucleus": "¹⁷O of atom 129", "neighbours_(and_how_many_O_each_metal_has)": "Ga at 1.80 Å (3 O), Ga at 1.83 Å (4 O), Zn at 2.00 Å (4 O)", "from_the_defect_Å": 2.49, "in_the_perfect_film": "Ga at 1.81 Å (4 O), Ga at 1.82 Å (4 O), Zn at 1.95 Å (4 O)", "moved_from_there_Å": 0.25, "spin_in_s,_p_and_d": {"r²SCAN": "0.004 0.065 0.000", "LAK": "0.005 0.068 0.000", "HSE06": "0.005 0.061 0.000"}, "isotropic_coupling_MHz": {"r²SCAN": -36.3, "LAK": -39.3, "HSE06": -35.9}, "principal_values_MHz": {"r²SCAN": [-22.7, -23.4, -62.9], "LAK": [-26.0, -26.6, -65.3], "HSE06": [-22.8, -23.6, -61.3]}}, {"nucleus": "¹¹⁵In of atom 6", "neighbours": "O at 2.09, 2.10, 2.19, 2.20 and 2.22 Å; nearest metal Zn at 3.25 Å", "from_the_defect_Å": 3.51, "moved_from_there_Å": 0.38, "spin_in_s,_p_and_d": {"r²SCAN": "-0.001 -0.001 0.000", "LAK": "-0.001 -0.002 0.000", "HSE06": "-0.001 -0.001 0.000"}, "isotropic_coupling_MHz": {"r²SCAN": -27.9, "LAK": -32.1, "HSE06": -27.2}, "principal_values_MHz": {"r²SCAN": [-27.4, -27.8, -28.6], "LAK": [-31.3, -32.1, -33.0], "HSE06": [-26.7, -27.1, -27.9]}}, {"nucleus": "¹¹⁵In of atom 10", "neighbours": "O at 2.02, 2.03, 2.14, 2.26 and 2.61 Å; nearest metal Ga at 3.16 Å", "from_the_defect_Å": 4.32, "in_the_perfect_film": "O at 2.04, 2.05, 2.16, 2.19 and 2.37 Å; nearest metal Ga at 3.06 Å", "moved_from_there_Å": 0.12, "spin_in_s,_p_and_d": {"r²SCAN": "-0.001 -0.001 0.000", "LAK": "-0.001 -0.001 0.000", "HSE06": "-0.001 -0.001 0.000"}, "isotropic_coupling_MHz": {"r²SCAN": -23.6, "LAK": -22.5, "HSE06": -24.0}, "principal_values_MHz": {"r²SCAN": [-22.5, -23.5, -24.8], "LAK": [-21.5, -22.4, -23.7], "HSE06": [-22.8, -24.0, -25.1]}}], "ESR_pattern's_standard_deviation_mT": {"whole": {"r²SCAN": 58.6, "LAK": 62.5, "HSE06": 62.3}, "without_the_nucleus_that_adds_most": {"r²SCAN": 7.8, "LAK": 7.1, "HSE06": 9.3}}, "run_times": ["r²SCAN single point with spin, and hyperfine couplings, in VASP (167 atoms): 2,138 s on 16 vCPUs (AMD EPYC).", "LAK single point with spin, and hyperfine couplings, in VASP (167 atoms): 1,941 s on 16 vCPUs (Intel Xeon).", "HSE06 single point with spin, and hyperfine couplings, in VASP (167 atoms): 5,127 s on 32 vCPUs (AMD EPYC)."]}